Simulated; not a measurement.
{"formula": "V6PdAl", "space_group": "Pm-3", "property": "magnetic ordering temperature, exchange couplings and magnons", "method": {"name": "r²SCAN linear response, with a classical Monte Carlo", "program": "The DFT code and UppASD 6.0.2"}, "notes": ["The spins are turned slightly, with all the electrons free to relax, and the energy is mapped on E = −Σ J e·e over pairs of unit vectors, so a positive J favours parallel spins.", "The model leaves out anisotropy, which can hold a collinear order against a small gain.", "The Curie–Weiss temperature is much rougher than an ordering temperature, and can have the wrong sign where couplings compete.", "A coupling's neighbours are the number of such pairs that an atom of its first site has, on average."], "caution": "Some of these results are doubtful; see the notes after them.", "values": {"neel_temperature_K": null, "mean_field_temperature_K": null, "curie_weiss_temperature_K": -59, "model_keeps_the_order": false, "magnon_bandwidth_meV": null, "mean_spins_with_what_they_induce_μB": {"V": 1.0}, "chief_couplings": [{"pair": "V–V", "distance_Å": 2.4, "neighbours": 1, "spins": "opposed", "J_meV": -35.7}, {"pair": "V–V", "distance_Å": 2.4, "neighbours": 1, "spins": "opposed", "J_meV": -18.9}, {"pair": "V–V", "distance_Å": 2.94, "neighbours": 4, "spins": "half opposed", "J_meV": -4.9}, {"pair": "V–V", "distance_Å": 2.94, "neighbours": 2, "spins": "parallel", "J_meV": -2.9}, {"pair": "V–V", "distance_Å": 2.94, "neighbours": 2, "spins": "opposed", "J_meV": -1.5}, {"pair": "V–V", "distance_Å": 4.49, "neighbours": 16, "spins": "half opposed", "J_meV": {"from": -3.5, "to": 2.7}}, {"pair": "V–V", "distance_Å": 4.8, "neighbours": 2, "spins": "parallel", "J_meV": 6.2}, {"pair": "V–V", "distance_Å": 4.8, "neighbours": 2, "spins": "parallel", "J_meV": 1.7}, {"pair": "V–V", "distance_Å": 4.8, "neighbours": 2, "spins": "parallel", "J_meV": 0.0}, {"pair": "V–V", "distance_Å": 5.36, "neighbours": 8, "spins": "opposed", "J_meV": {"from": -3.6, "to": 5.2}}, {"pair": "V–V", "distance_Å": 7.2, "neighbours": 10, "spins": "opposed", "J_meV": {"from": -3.1, "to": 3.8}}, {"pair": "V–V", "distance_Å": 7.39, "neighbours": 24, "spins": "half opposed", "J_meV": {"from": 0.0, "to": 1.9}}]}, "structure": {"cell": {"a": 4.798}, "sites": [["V", "6f", 0.2496, 0, 0.5], ["Pd", "1a", 0, 0, 0], ["Al", "1b", 0.5, 0.5, 0.5]], "relaxed_in": "r²SCAN", "starting_structure": "a calculated one from the Open Quantum Materials Database"}, "ground_state": {"method": "r²SCAN", "program": "dft", "energy_above_hull_meV_per_atom": null, "magnetic_order": "antiferromagnetic"}, "notes_on_the_results": {"notes": ["The state that began with all its spins parallel has moments of quite other sizes, and lies 8.0 meV per spin above this order in r²SCAN, which is far less than in the model. So its spins don't follow the model, and none of these values can be relied on.", "In this calculation it is a metal.", "All of one atom's couplings add up to: V +64.5 meV. In such a sum each counts as positive where it favours this order. The model fades them out between 12 and 24 Å, and each sum is of the faded ones, though the chief couplings are given whole. In the model, parallel spins lie 40 meV per spin above this order, with the structure held.", "Cooled in UppASD, the model ends in a spiral or canted state, 1.5 meV per spin below this order. That gain is 4.4% of the cooled state's energy. In that state the V–V pairs at 4.49 Å that are opposed in this order have a mean cosine of 0.00, and the V–V pairs at 5.36 Å that are opposed in this order have a mean cosine of +0.01.", "In a classical Monte Carlo (UppASD) the cooled state orders at 53 K, against 265 K in mean field. Since that state isn't the collinear order that was calculated, neither of its temperatures is given as a value. Couplings from small turns may not hold so far from the calculated order, so they suggest only that turning some spins would lower it. Moments this small change their size as they turn, which the model leaves out, so the temperatures may be wrong by a factor of two or more.", "The response is on a k-mesh of 864 points, with a smearing of 0.1 eV.", "A metal's distant couplings converge slowly. In our test on 142 metals of up to 16 atoms, by the force theorem, a k-mesh 1.5 times as fine, with the couplings faded out by 36 Å, changed the mean-field temperature by a median 1%. It changed those stiffnesses and magnon speeds that we would give as values by a median 3%, and one in ten by over 14%, and it reversed the order's stability against small turns in 9 of the metals.", "The remaining notes are on the crystal's structure and ground state.", "The energy above the hull isn't given, since it didn't pass our checks.", "DFT often gives a metal weak moments that the real one lacks, so this one's may not be real.", "In its magnetic order, a distortion strains the crystal by up to 0.5% and shifts atoms by up to 0.01 Å, which is averaged out in the structure that is given."]}, "run_times": {"this_property": ["r²SCAN single point (8 atoms, 128 k-points, spin-polarised, light settings): 10 s on 4 vCPUs (AMD EPYC).", "r²SCAN single point with exchange couplings (8 atoms, 864 k-points, spin-polarised): 16 min on 16 vCPUs (Intel Xeon).", "UppASD, classical Heisenberg Monte Carlo temperature scan with the model's ground state (6 spins and 9,387 couplings per cell, supercells of some thousands of spins): 15 min on 4 vCPUs (AMD EPYC).", "Together these used 5.4 vCPU-hours."]}}